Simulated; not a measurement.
{"formula": "SrGdCuTe3", "space_group": "Cmcm", "property": "orbital make-up of the electronic states", "method": {"name": "r²SCAN+rVV10, with Löwdin's projections of the states", "program": "our DFT code", "known_error": "In our tests on 61 crystals, our DFT code and VASP agreed within 0.05 eV on a centre and 1 point on a share nine times in ten, but another choice of orbitals often changes a share by 10 to 60% of itself, and typically moves a centre by 0.1 eV, or by 0.3 for an early metal's d and 0.7 for a metal's p."}, "notes": ["Our DFT code projects the states on free atoms' orbitals, made orthogonal by Löwdin's method, and our own script averages over energy, so counts and shares are approximate.", "A shell's centre is the mean energy of the middle 80% of its filled states, over all its element's atoms, and its marks are the means around their 10% and 90% points. Its count includes its share of the bonds, so a formally empty shell has one too.", "r²SCAN puts Gd's filled 4f states about 3 eV too high, and its empty ones too low.", "Energies are from the valence-band top, and states are counted down to −12 eV, or −17 for Gd 5d, Te 5s and Te 5p. A shell may have gaps between its marks, so its centre is a mean and needn't be a level. Weight in a distant band can pull a mark far out, and the centre too.", "The shares of the highest filled and the lowest empty state are means over any states that are degenerate with them. Those within 0.3 eV can differ, since a flatter band nearby can outweigh that state.", "The rest of the states lies in shells that aren't named, such as most elements' outer s, or in no orbital, as between the atoms. Most metals' empty p shells aren't projected on, so their neighbours' counts and shares take in part of that weight.", "The empty d shell of Sr is projected on for the shares, and not for the counts.", "The d shells of Sr and Gd are wide enough to take in part of the neighbours' states, so their weight in the filled states can be too high.", "These states are calculated without spin–orbit coupling, which would split Gd 4f and Te 5p.", "The remaining notes are on the crystal's structure and ground state.", "Without spin–orbit coupling, a narrow gap in r²SCAN+rVV10 of a compound of Sb, Te, Hg or Tl can be too wide as well as too narrow.", "With spin–orbit coupling a gap in r²SCAN+rVV10 is usually too narrow, so it needn't be nearer the real one than the gap without.", "r²SCAN+rVV10 can choose the wrong magnetic order, or give one to a crystal that really has none."], "caution": "The crystal's structure or ground state is in some doubt; see the notes after the results.", "structure": {"cell": {"a": 4.342, "b": 14.437, "c": 11.381}, "sites": [["Sr", "4c", 0, 0.2465, 0.25], ["Gd", "4a", 0, 0, 0], ["Cu", "4c", 0, 0.5293, 0.25], ["Te", "4c", 0, 0.9213, 0.25], ["Te", "8f", 0, 0.3582, 0.5681]], "relaxed_in": "r²SCAN+rVV10", "starting_structure": "a calculated one from the Alexandria database"}, "values": {"filled_shells": {"Gd 5d": {"electrons_per_atom": 2.0, "centre_eV": null, "lower_mark_eV": null, "upper_mark_eV": -1.1}, "Gd 4f": {"electrons_per_atom": 7.1, "centre_eV": -5.47, "lower_mark_eV": -5.5, "upper_mark_eV": -5.4}, "Cu 3d": {"electrons_per_atom": 9.8, "centre_eV": -2.18, "lower_mark_eV": -3.2, "upper_mark_eV": -1.0}, "Te 5s": {"electrons_per_atom": 1.8, "centre_eV": -10.99, "lower_mark_eV": -11.5, "upper_mark_eV": -9.4}, "Te 5p": {"electrons_per_atom": 4.9, "centre_eV": -2.57, "lower_mark_eV": -4.2, "upper_mark_eV": -0.9}}, "shares_within_0.3_eV_of_the_valence_band_top_percent": {"Te 5p": 67, "Cu 3d": 22, "Gd 4f": 3, "Gd 5d": 3, "Sr 4d": 2, "the rest": 2}, "shares_within_0.3_eV_of_the_conduction_band_bottom_percent": {"Gd 5d": 62, "Sr 4d": 19, "Te 5p": 8, "Gd 4f": 3, "Cu 3d": 3, "the rest": 6}, "shares_of_the_highest_filled_state_percent": {"Te 5p": 73, "Cu 3d": 20, "Gd 4f": 5, "Sr 4d": 1, "the rest": 2}, "shares_of_the_lowest_empty_state_percent": {"Gd 5d": 62, "Sr 4d": 21, "Te 5p": 6, "Cu 3d": 4, "the rest": 6}}, "ground_state": {"method": "r²SCAN+rVV10", "program": "our DFT code", "energy_above_hull_meV_per_atom": 0, "magnetic_order": "antiferromagnetic", "kind_of_order_is_decided_in_this_method": false}, "notes_on_the_results": {"notes": ["Part of Gd 5d lies far down, among the s bands, which pull its lower mark down to −9.7 eV, and can pull its centre too, which comes out at −3.19 eV, so neither is given as a value.", "The remaining notes are on the crystal's structure and ground state.", "The magnetic order is undecided, since the lowest states are too close to rank with confidence.", "The gap depends on the order: in r²SCAN+rVV10 and on the same k-points, another state, with a net moment of 7.0 μB per formula unit, has a gap that is 0.24 eV narrower."]}, "run_times": {"this_property": ["Our DFT code, r²SCAN+rVV10 single point with density of states, 2 runs (12 atoms, 147 k-points, 845-point k-mesh for the density of states, spin-polarised): 2.3 to 2.4 min each on 16 vCPUs (AMD EPYC).", "Of these, the runs added for the analysis of the shells (methods run: r²SCAN+rVV10) used 37 vCPU-minutes.", "Of these, the runs added for the analysis of the band edges (methods run: r²SCAN+rVV10) used 39 vCPU-minutes.", "A calculation may also rest on runs that weren't added for it."]}}